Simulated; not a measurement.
{"formula": "KZr(HPO4)(PO4)", "space_group": "P2/c", "property": "refractive index and optical absorption", "method": {"name": "r²SCAN by independent particles, moved to HSE06's gap, without excitons, local fields, phonons or spin–orbit coupling", "program": "dft", "known_error": "In our tests on 54 crystals with direct gaps over 1.2 eV, it missed the refractive index measured below the gap by 3% on average, while Abbe numbers were about a quarter too high, and absorption near the edge was often only half the measured."}, "notes": ["The onsets share the error of HSE06's gap. In our tests on 19 crystals other than halides to which it gave over 6 eV, HSE06 missed the measured gap, mostly an edge of absorption, by 0.65 eV on average, and was usually too narrow.", "The remaining notes are on the crystal's structure and ground state.", "The gap in r²SCAN is typically 20 to 30% too narrow, by our tests."], "values": {"refractive_index_at_long_wavelengths": 1.6, "electronic_permittivity": 2.55, "refractive_index_at_589_nm": 1.61, "refractive_index_at_589_nm_by_polarisation": {"at 44° from c": 1.6, "at 20° from a": 1.61, "along b": 1.63}, "birefringence_at_long_wavelengths": 0.022, "birefringence_at_589_nm": 0.024, "abbe_number": 52, "onset_of_direct_absorption_at_1_per_μm_eV": 6.25, "onset_above_band_gap_eV": 0.07, "onset_of_direct_absorption_at_10_per_μm_eV": 6.61, "direct_absorption_at_589_nm_per_μm": 0, "efficiency_of_an_ideal_solar_cell_0.5_μm_thick_by_direct_absorption_percent": 0.0}, "structure": {"cell": {"a": 9.278, "b": 5.382, "c": 16.589, "beta": 114.28}, "sites": [["K", "2e", 0, 0.0244, 0.25], ["K", "2f", 0.5, 0.9381, 0.25], ["Zr", "4g", 0.2527, 0.2256, 0.4982], ["H", "4g", 0.2528, 0.4634, 0.2425], ["P", "4g", 0.1627, 0.2733, 0.111], ["P", "4g", 0.3347, 0.2747, 0.8847], ["O", "4g", 0.0126, 0.2408, 0.4098], ["O", "4g", 0.1942, 0.4925, 0.5698], ["O", "4g", 0.2263, 0.0418, 0.0839], ["O", "4g", 0.254, 0.296, 0.7846], ["O", "4g", 0.2548, 0.2913, 0.2142], ["O", "4g", 0.2639, 0.0554, 0.9161], ["O", "4g", 0.3126, 0.4857, 0.4285], ["O", "4g", 0.4874, 0.2223, 0.5865]], "relaxed_in": "r²SCAN", "starting_structure": "a calculated one from the Materials Project"}, "ground_state": {"method": "r²SCAN", "program": "dft", "energy_above_hull_meV_per_atom": 5, "magnetic_order": "none"}, "notes_on_the_results": {"notes": ["Every transition is moved up by 1.18 eV, which makes the least direct gap 6.19 eV, as in HSE06. That is also its band gap, to within 0.02 eV.", "The transition across r²SCAN's least direct gap, at Γ, is weak: its Kane energy 2|p|²/m is 0.07 eV, as a mean over polarisations. Several states lie at each end, and the Kane energy is summed over those at one end. The first transition at that point whose mean Kane energy is 1 eV or more lies 0.44 eV higher.", "Some polarisation reaches 1 per μm at 6.23 eV, and at 6.37 eV all of them do, a spread of 0.14 eV. The first polarisation lies along b and the last at 56° from a, 90° apart.", "Up to 13 eV, the mean ε₂, smoothed by 0.1 eV, has peaks of 2.8 at 7.0 eV, 1.2 at 8.5 eV and 2.6 at 11.9 eV."]}, "run_times": {"this_property": ["HSE06 single point with band energies (52 atoms, 8 k-points, bands at 5 k-points): 31 s on 32 vCPUs (AMD EPYC).", "r²SCAN single point with independent-particle optics (52 atoms, 24 k-points, 12-point k-mesh for the optics, 339 bands, k·p interpolation between the k-points): 57 s on 16 vCPUs (AMD EPYC).", "r²SCAN single point with independent-particle optics (52 atoms, 24 k-points, 1 k-point for the optics, 119 empty bands): 34 s on 16 vCPUs (AMD EPYC).", "Together these used 41 vCPU-minutes."]}}